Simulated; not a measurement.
{"material": "Ag(001) on BaF₂(111) (fluorite structure)", "family": "metal films on oxides and halides", "design": {"metal": "Ag(001)", "substrate": "BaF2(111)"}, "interface": "Ag(001) on BaF₂(111) (fluorite structure)", "metal_structure": "fcc", "model": "A clean film on a clean face, at 0 K. It is strained to a common cell with at least six of its atoms to a layer, and never to a smaller one or a multiple of that, even where the two lattices match, so it usually meets the face at many different sites. The work of adhesion is the work to part them, or twice the metal's surface energy if that is less. The contact angle follows from it by the Young–Dupré equation.", "method": "r²SCAN+rVV10 with PAW at 450 eV, in the DFT code. The learned potential PET-MAD searched for the face's reconstruction and the film's placing, and DFT relaxed the lowest that it found, with the ceramic's lower half held and the film's outer layers rigid. There is no dipole correction. Each material's crystal and surface energy, and an insulator's band edges, were calculated once beforehand, and aren't among this design's timed runs.", "check_against_measurements": {"summary": "The work of adhesion was compared with published wetting, mostly read at second hand (Harding 1970, Ogino 1973, Li 1992, Gladkikh 2015, and others). Nearly all is of liquid drops, whose works were divided by 0.78, the median ratio of the liquids' measured tensions to the calculated surface energies. On 46 pairs, changes were 0.73 J/m² off, against 0.84 for predicting none, but changes of substrate alone were no better than predicting none, and Fe, Co and Ni on silica came out about 1 J/m² too low. So the least change is supported only for a change of metal. A single contact angle, fitted to all pairs, does better, at 0.60. Pairs that reacted in the laboratory were left out, though some are allowed here, such as Ti on MgO. The angle was not scored, and the height and the barrier are unchecked. Three pairs that were found later, on Y₂O₃ and BaTiO₃, were missed by 0.4 to 0.6 J/m², and leave those figures nearly as they are. Only 16 of the listed crystals were compared, so the rest are unchecked, as are films of Sb, Bi and compounds.", "properties": {"work of adhesion": {"bar": "missed, with an error in a change of 0.73 J/m² where at most 0.45 was allowed, and 73% of signs right where 80% were needed", "least_change_taken_as_resolved": "0.8 J/m²"}}, "failed": {"a work of adhesion's change between two substrates": "an error in a change of 0.68 J/m², against a bar of 0.45 and 0.60 for predicting no change"}}, "work_of_adhesion_J_per_m2": 0.44, "work_to_part_J_per_m2": 0.44, "work_to_part_before_sides_relax_J_per_m2": 0.45, "work_to_part_by_PET_MAD_J_per_m2": 0.25, "contact_angle_degrees": 131, "metal_surface_energy_J_per_m2": 1.29, "ceramic_surface_energy_mean_of_both_faces_J_per_m2": 0.43, "first_layer_above_highest_ceramic_atom_angstrom": 2.56, "first_layer_to_nearest_ceramic_atom": {"Ag–F": {"least_angstrom": 2.53, "mean_angstrom": 3.04}, "Ag–Ba": {"least_angstrom": 3.54, "mean_angstrom": 3.78}}, "area_angstrom2": 98.6, "film_principal_strains": [0.0295, -0.0386], "angle_as_laid_between_film_shortest_in_plane_bond_and_face_shortest_repeat_degrees": 0.0, "k_mesh": [3, 2, 1], "electron_barrier_with_HSE06_edges_eV": 3.37, "ceramic_HSE06_gap_on_its_mesh_eV": 8.87, "barrier_range_over_the_middle_atoms_eV": 0.05, "barrier_definition": "The bulk's HSE06 conduction edge, lined up on the electrostatic potential at the slab's middle atoms, less the slab's r²SCAN+rVV10 Fermi level. The range is the span of those atoms' line-ups. That span is between single sites of a thin, relaxed slab, and isn't the mean's error. In 101 test designs the innermost atoms alone moved the mean by at most about 0.25 eV.", "bulk_HSE06_and_r2SCAN_edges_seconds_on_16_CPUs": 5, "structure_relaxed_by_PET_MAD": {"cell_angstrom": [[-4.357, 7.546, 0.0], [-8.714, -7.546, 0.0], [0.0, 0.0, 28.627]], "elements": ["F", "F", "F", "F", "F", "F", "Ba", "Ba", "Ba", "Ba", "Ba", "Ba", "F", "F", "F", "F", "F", "F", "F", "F", "F", "F", "F", "F", "Ba", "Ba", "Ba", "Ba", "Ba", "Ba", "F", "F", "F", "F", "F", "F", "F", "F", "F", "F", "F", "F", "Ba", "Ba", "Ba", "Ba", "Ba", "Ba", "F", "F", "F", "F", "F", "F", "Ag", "Ag", "Ag", "Ag", "Ag", "Ag", "Ag", "Ag", "Ag", "Ag", "Ag", "Ag", "Ag", "Ag", "Ag", "Ag", "Ag", "Ag", "Ag", "Ag", "Ag", "Ag", "Ag", "Ag", "Ag", "Ag", "Ag", "Ag", "Ag", "Ag", "Ag", "Ag", "Ag", "Ag", "Ag", "Ag", "Ag", "Ag", "Ag", "Ag", "Ag", "Ag", "Ag", "Ag", "Ag", "Ag", "Ag", "Ag"], "positions_angstrom": [[-4.351, 2.515, 5.5], [-10.886, -1.258, 5.5], [-2.173, -1.258, 5.5], [-8.708, -5.031, 5.5], [-6.53, -1.258, 5.5], [-8.708, 2.515, 5.5], [-6.533, 1.257, 6.322], [-4.355, 5.03, 6.322], [-4.355, -2.516, 6.322], [-2.176, 1.257, 6.322], [-8.712, -2.516, 6.322], [-10.89, 1.257, 6.322], [-8.708, 0.0, 7.232], [-6.529, 3.774, 7.232], [-6.529, -3.773, 7.232], [-4.351, 0.0, 7.232], [-10.886, -3.773, 7.232], [-13.065, 0.0, 7.232], [-6.534, 1.259, 8.972], [-4.355, 5.032, 8.972], [-4.355, -2.514, 8.972], [-2.177, 1.259, 8.972], [-8.712, -2.514, 8.972], [-10.89, 1.259, 8.972], [-8.714, -0.0, 9.886], [-6.535, 3.773, 9.886], [-6.535, -3.773, 9.886], [-4.357, -0.0, 9.886], [-2.178, 3.773, 9.886], [0.0, 0.0, 9.886], [-4.346, 2.519, 10.848], [-10.889, -1.258, 10.852], [-2.18, -1.255, 10.827], [-8.713, -5.027, 10.853], [-6.53, -1.255, 10.844], [-8.714, 2.514, 10.834], [-8.7, -0.015, 12.594], [-6.529, 3.771, 12.575], [-6.538, -3.751, 12.592], [-4.369, 0.008, 12.594], [-10.882, -3.76, 12.618], [-13.071, 0.003, 12.59], [-4.349, 2.529, 13.472], [-10.893, -1.246, 13.484], [-2.192, -1.26, 13.441], [-8.703, -5.028, 13.483], [-6.53, -1.253, 13.47], [-8.716, 2.511, 13.451], [-6.528, 1.285, 14.357], [-4.405, 5.057, 14.393], [-4.329, -2.539, 14.394], [-2.186, 1.224, 14.37], [-8.695, -2.504, 14.45], [-10.872, 1.275, 14.306], [-17.005, 3.035, 17.0], [-14.481, 4.3, 16.921], [-11.946, 5.562, 16.898], [-18.099, -0.707, 16.924], [-15.547, 0.547, 16.838], [-13.01, 1.791, 17.016], [-10.494, 3.044, 16.914], [-16.662, -3.214, 16.834], [-14.064, -2.006, 16.862], [-15.919, 6.841, 17.002], [-13.397, 8.079, 16.917], [-19.562, 1.793, 16.827], [-19.03, 3.679, 18.942], [-16.467, 4.932, 19.007], [-13.919, 6.196, 18.991], [-11.387, 7.465, 18.953], [-17.562, 1.15, 18.985], [-15.012, 2.405, 18.992], [-12.47, 3.705, 18.999], [-9.927, 4.941, 18.962], [-16.091, -1.349, 18.928], [-13.58, -0.122, 18.986], [-11.008, 1.181, 19.018], [-8.466, 2.442, 18.944], [-17.01, 3.053, 21.089], [-14.469, 4.31, 21.089], [-11.927, 5.568, 21.089], [-18.1, -0.72, 21.089], [-15.558, 0.537, 21.089], [-13.017, 1.795, 21.089], [-10.475, 3.053, 21.089], [-16.647, -3.236, 21.089], [-14.106, -1.978, 21.089], [-15.921, 6.826, 21.089], [-13.38, 8.084, 21.089], [-19.552, 1.795, 21.089], [-19.007, 3.682, 23.127], [-16.466, 4.939, 23.127], [-13.924, 6.197, 23.127], [-11.383, 7.455, 23.127], [-17.555, 1.166, 23.127], [-15.014, 2.424, 23.127], [-12.472, 3.682, 23.127], [-9.931, 4.939, 23.127], [-16.103, -1.349, 23.127], [-13.561, -0.092, 23.127], [-11.02, 1.166, 23.127], [-8.478, 2.424, 23.127]]}, "structure_relaxed_by_DFT": {"cell_angstrom": [[-4.357, 7.546, 0.0], [-8.714, -7.546, 0.0], [0.0, 0.0, 28.627]], "elements": ["F", "F", "F", "F", "F", "F", "Ba", "Ba", "Ba", "Ba", "Ba", "Ba", "F", "F", "F", "F", "F", "F", "F", "F", "F", "F", "F", "F", "Ba", "Ba", "Ba", "Ba", "Ba", "Ba", "F", "F", "F", "F", "F", "F", "F", "F", "F", "F", "F", "F", "Ba", "Ba", "Ba", "Ba", "Ba", "Ba", "F", "F", "F", "F", "F", "F", "Ag", "Ag", "Ag", "Ag", "Ag", "Ag", "Ag", "Ag", "Ag", "Ag", "Ag", "Ag", "Ag", "Ag", "Ag", "Ag", "Ag", "Ag", "Ag", "Ag", "Ag", "Ag", "Ag", "Ag", "Ag", "Ag", "Ag", "Ag", "Ag", "Ag", "Ag", "Ag", "Ag", "Ag", "Ag", "Ag", "Ag", "Ag", "Ag", "Ag", "Ag", "Ag", "Ag", "Ag", "Ag", "Ag", "Ag", "Ag"], "positions_angstrom": [[-4.351, 2.515, 5.5], [-10.886, -1.258, 5.5], [-2.173, -1.258, 5.5], [-8.708, -5.031, 5.5], [-6.53, -1.258, 5.5], [-8.708, 2.515, 5.5], [-6.533, 1.257, 6.322], [-4.355, 5.03, 6.322], [-4.355, -2.516, 6.322], [-2.176, 1.257, 6.322], [-8.712, -2.516, 6.322], [-10.89, 1.257, 6.322], [-8.708, 0.0, 7.232], [-6.529, 3.774, 7.232], [-6.529, -3.773, 7.232], [-4.351, 0.0, 7.232], [-10.886, -3.773, 7.232], [-13.065, 0.0, 7.232], [-6.534, 1.259, 8.972], [-4.355, 5.032, 8.972], [-4.355, -2.514, 8.972], [-2.177, 1.259, 8.972], [-8.712, -2.514, 8.972], [-10.89, 1.259, 8.972], [-8.714, 0.0, 9.886], [-6.535, 3.773, 9.886], [-6.535, -3.773, 9.886], [-4.357, 0.0, 9.886], [-2.178, 3.773, 9.886], [0.0, 0.0, 9.886], [-4.353, 2.516, 10.808], [-10.891, -1.259, 10.811], [-2.183, -1.258, 10.797], [-8.714, -5.029, 10.813], [-6.532, -1.257, 10.807], [-8.716, 2.514, 10.802], [-8.694, -0.012, 12.553], [-6.535, 3.764, 12.54], [-6.536, -3.755, 12.553], [-4.369, 0.003, 12.554], [-10.891, -3.778, 12.562], [-13.08, -0.0, 12.547], [-4.355, 2.523, 13.456], [-10.893, -1.258, 13.465], [-2.185, -1.264, 13.441], [-8.709, -5.035, 13.47], [-6.53, -1.26, 13.462], [-8.719, 2.509, 13.45], [-6.531, 1.282, 14.306], [-4.389, 5.043, 14.283], [-4.331, -2.536, 14.309], [-2.195, 1.224, 14.31], [-8.705, -2.513, 14.312], [-10.881, 1.263, 14.207], [-17.004, 3.053, 16.931], [-14.476, 4.308, 16.881], [-11.939, 5.559, 16.866], [-18.101, -0.715, 16.879], [-15.552, 0.55, 16.795], [-13.009, 1.789, 16.946], [-10.487, 3.043, 16.88], [-16.662, -3.222, 16.794], [-14.079, -1.993, 16.835], [-15.926, 6.839, 16.935], [-13.395, 8.077, 16.881], [-19.557, 1.793, 16.778], [-19.03, 3.674, 18.867], [-16.467, 4.935, 18.926], [-13.921, 6.196, 18.911], [-11.385, 7.464, 18.881], [-17.561, 1.156, 18.893], [-15.016, 2.41, 18.909], [-12.472, 3.691, 18.917], [-9.929, 4.941, 18.894], [-16.093, -1.351, 18.858], [-13.582, -0.11, 18.905], [-11.012, 1.173, 18.937], [-8.466, 2.437, 18.868], [-17.012, 3.051, 20.969], [-14.47, 4.308, 20.969], [-11.929, 5.566, 20.969], [-18.101, -0.722, 20.969], [-15.559, 0.535, 20.969], [-13.018, 1.793, 20.969], [-10.476, 3.051, 20.969], [-16.649, -3.238, 20.969], [-14.107, -1.98, 20.969], [-15.922, 6.824, 20.969], [-13.381, 8.082, 20.969], [-19.553, 1.793, 20.969], [-19.009, 3.68, 23.007], [-16.467, 4.937, 23.007], [-13.926, 6.195, 23.007], [-11.384, 7.453, 23.007], [-17.556, 1.164, 23.007], [-15.015, 2.422, 23.007], [-12.473, 3.68, 23.007], [-9.932, 4.937, 23.007], [-16.104, -1.351, 23.007], [-13.563, -0.094, 23.007], [-11.021, 1.164, 23.007], [-8.48, 2.422, 23.007]]}, "run_times": ["search of a film's placings with PET-MAD (102 atoms): 33 s on 16 vCPUs (Intel Xeon).", "r²SCAN+rVV10 relaxation of a slab, 5 runs (48 to 102 atoms): 38 to 265 s each on 16 vCPUs (AMD EPYC, Intel Xeon).", "r²SCAN+rVV10 levels of a slab (102 atoms): 54 s on 16 vCPUs (AMD EPYC)."]}